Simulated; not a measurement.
{"title": "Selective deposition: the packing of a layer of benzaldehyde on amorphous HfO₂ with 6.7 OH per nm²", "series": [{"series": "Selective deposition: a layer of benzaldehyde on each surface", "what_changes": "the surface"}, {"series": "Selective deposition: a layer of each inhibitor on amorphous HfO₂ with 6.7 OH per nm²", "what_changes": "the inhibitor"}], "layer": "a layer of whole benzaldehyde molecules", "equation": "benzaldehyde → benzaldehyde*", "notation": "A star marks what is bound to the surface.", "method": {"slab": "The slab was cut from a glass that the learned potential PET-MAD-S 1.6 quenched from the melt, and that r²SCAN+rVV10 relaxed to zero stress. Its lower part is held, and carries three split water molecules. That potential placed the water, and annealed the slab, and r²SCAN+rVV10 then chose among several forms. For this record DFT relaxed all but the 49 held atoms of the slab's 105 (Hf₂₈H₁₄O₆₃), in a periodic cell of 11.05 by 10.82 Å at 92° (1.19 nm²) that is 32.5 Å high.", "dft": "Plane-wave PAW DFT, with a cutoff of 540 eV (around which the plane waves fade out), the Γ point alone, Gaussian smearing of 0.01 eV and a dipole correction. Each gas is one molecule in a box, at the same cutoff. Structures were converged on r²SCAN+rVV10's own forces, nearly always to 0.04 eV/Å, and to 0.1 unless a doubt says otherwise, by our optimiser, in which a learned potential only chooses the next point. Each energy is then a single point with a search for lower electronic states, magnetic ones included. The values in HSE06-D3(BJ), optB88-vdW, rev-vdW-DF2 and ωB97M-V are such single points on r²SCAN+rVV10's structures, and not those methods' own minima or saddles.", "form": "Its form is the adsorbed molecule's, with no further reaction.", "search": "Molecules were added one at a time, from 213 starts in all, which the potential PET-MAD (PET-MAD-S 1.6, learned from r²SCAN without spin), with D3(BJ) added, relaxed and ranked. The molecules could change their sites, and evenly spaced starts were tried too. The best were also annealed from 450 K with a second learned potential. At each listed coverage DFT took a few steps from the best few of each search, and relaxed the lowest. A lower packing may exist."}, "known_errors": ["This method's transition states missed our check against measurements: r²SCAN+rVV10 put 18 of 19, mostly of small molecules on silicon and metals, lower against the gas than experiments do, and was off by 0.38 eV on average (76% of their mean size, or 3.7 decades in a rate at 250 °C), and rev-vdW-DF2 by 0.30 eV (59%). A second check judged r²SCAN+rVV10's mean errors by pass marks that we fixed beforehand. Its measurements are mostly of small molecules, and its desorptions mostly of weakly bound ones, near 200 K. The 55 free-energy barriers to desorption from metals were 22% off, mostly too high, which passes, but is no better than guessing one value for all (rev-vdW-DF2 was 30% off, mostly too low, and misses). Without Au and Ag r²SCAN+rVV10's error is 32%, which would miss. The 31 on bare oxides and graphite were 18% off, which passes (rev-vdW-DF2 was 29% off, and misses). The 20 prefactors of desorption were 1.5 decades off, mostly too high, which only just passes, but is no better than guessing one value for all. The 16 free-energy barriers to a first reaction on metals were 26% off, mostly too low, which misses (rev-vdW-DF2 was 26% off, mostly too low, and misses). The 14 free-energy barriers to a layer's decomposition on metals were 51% off, mostly too high, which misses, and is no better than guessing one value for all (rev-vdW-DF2 was 50% off, and misses). The worst was four times too high, in a perfect layer that left its fragments no free site, and 3 more layers gave no value. The 10 chances that a precursor reacts at a collision were 4.2 decades off, too high in 8, which misses, and is no better than guessing one value for all (rev-vdW-DF2 was 4.0 decades off, too high in 8, and misses). About half of those references are our estimates from the dose that saturates a face, whereas the calculation is for its best site. The 12 chances that H₂ or CH₄ reacts at a collision with a metal were 1.6 decades off, too high in 12, which passes (rev-vdW-DF2 was 1.0 decades off, too high in 10, and passes). The 43 full layers' densities were 27% off, which misses. On metals the outcome was right for 42 of 43 molecules that react on heating, and 18 of 27 that leave whole, which misses. Another 5 of its slowest cases hadn't ended. No rate was checked for a precursor of Mo, Ru or Hf, on a native oxide, or for any precursor on a layer.", "Of 30 random early layers that were searched again, twice as hard and from another seed, 28 (nine on conductors) were compared in r²SCAN+rVV10, as the other two had since been given another form. The full layer's count changed in 10 (36%), by one molecule in seven and by two in three, so its density is rough. At the same coverage the mean energy of adding moved by 0.05 eV on average (4% of its mean size), either way. The first molecule's moved by over 0.1 eV in five, and by 0.69 eV (32%) at most.", "This is one patch of 1.2 nm² of one glass, whose sites differ from each other and from other patches'.", "Every molecule takes one form, that of the first on the clean face, and counts only if it lies about as close to the face as that. Later reactions, such as further bonds to the face or cross-links, are left out, as are the barriers to adding each molecule. The cell holds a whole number of molecules, so the density comes in steps of 0.84 per nm². A real layer has disorder and gaps that so small a cell can't show.", "Energies are electronic ones, extrapolated to no smearing, with no zero-point, thermal or entropy terms and no spin–orbit coupling. They hold for this slab and coverage, and the slab's size wasn't varied for this case.", "These are calculated steps on ideal slabs, and no forecast of whether or where a film grows, even where the methods agree. A rule that we built on such steps called 22 of 50 published cases of selective deposition rightly (44%), where always saying “no selectivity” gets 25."], "doubts": ["Some of these results are doubtful; see the notes after them."], "coverages": {"about": "An energy of adding is the equation's, for each molecule that was added since the row before, and is negative where that is favourable. Heights are those of each molecule's top atom above the clean face's four highest heavy atoms. The hidden share and the widest opening (a circle's diameter) are of the molecules' van der Waals spheres, seen from straight above. The spacing is the mean distance to the nearest molecule's foot. Charges are Bader's, for each molecule's largest fragment. All but the energies are r²SCAN+rVV10's.", "in_order": [{"molecules": 0, "per_nm2": 0.0, "protons_on_the_face": {"O–H": 8}, "dipole_e_Å": 0.45, "levels_from_the_vacuum_eV": {"highest_filled": -5.68, "lowest_empty": -1.4}}, {"molecules": 1, "per_nm2": 0.8, "is": "the full layer", "energy_of_adding_eV": {"r²SCAN+rVV10": -1.38, "rev-vdW-DF2": -1.12, "optB88-vdW": -1.38, "HSE06-D3(BJ)": -1.44, "ωB97M-V": -1.45}, "bonds_to_the_face": {"O–Hf": {"for_each_molecule": 1.0, "mean_Å": 2.36}}, "heights_Å": [2.5], "spacing_Å": 10.8, "hidden_share": 0.32, "widest_opening_Å": 7.8, "charge_e": 0.02, "protons_on_the_face": {"O–H": 8}, "dipole_e_Å": 0.78, "levels_from_the_vacuum_eV": {"highest_filled": -5.2, "lowest_empty": -2.94}}, {"molecules": 2, "per_nm2": 1.7, "is": "one more than the full layer", "bonds_to_the_face": {"O–Hf": {"for_each_molecule": 1.0, "mean_Å": 2.44}}, "hydrogen_bonds": {"the face's O–H to its O": {"for_each_molecule": 0.5, "mean_Å": 2.28}}, "heights_Å": [2.3, 4.2], "spacing_Å": 4.2, "hidden_share": 0.54, "widest_opening_Å": 4.9, "charge_e": 0.02, "protons_on_the_face": {"O–H": 8}, "dipole_e_Å": 1.14, "levels_from_the_vacuum_eV": {"highest_filled": -4.67, "lowest_empty": -2.97}}]}, "full_layer": {"criterion": "By our own criterion the layer is full once further molecules would each gain over 0.5 eV less than the first, on average. That is the least limit that we use.", "molecules": 1, "per_nm2": 0.8, "count_by_each_method_among_the_listed_coverages": {"r²SCAN+rVV10": 1, "rev-vdW-DF2": 2, "optB88-vdW": 2, "HSE06-D3(BJ)": 1, "ωB97M-V": 1}}, "values": [{"quantity": "the energy of adding the first molecule", "eV": {"r²SCAN+rVV10": -1.38, "rev-vdW-DF2": -1.12, "optB88-vdW": -1.38, "HSE06-D3(BJ)": -1.44, "ωB97M-V": -1.45}, "agreement": "The slab's 5 methods with dispersion agree on the sign, and span 0.33 eV, or 24% of r²SCAN+rVV10's value."}], "desorption": {"about": "Rates are by transition-state theory, from each named method's energies on r²SCAN+rVV10's structures, with a value for each temperature. The spread is the range of the methods' logarithms. rev-vdW-DF2 and optB88-vdW are close kin, so their agreement shows little. Gases are ideal, with their translation, rigid rotation, symmetry number and spin. Calculated vibrations are r²SCAN+rVV10's harmonic ones, of the whole molecule and of the surface's light atoms that it engages. A small imaginary one counts as real, and any under 50 cm⁻¹ is raised to that. Every site is taken to cover 0.2 nm², to match the calculated one, to ignore its neighbours and to trap each molecule that strikes it while it's empty. Desorption follows from that by detailed balance. “At once” marks a constant over kT/h, about 10¹³ s⁻¹, where this theory fails and no spread is given. Tunnelling, other conformers and a weakly bound molecule's free gliding are left out, so the spread isn't the whole error. These are single steps on an ideal face, and not rates of growth. The rates below, of a molecule alone and from the full layer, both take the vibrations of a lone molecule on the clean face.", "celsius": [150, 250, 350, 450], "log10_per_second_alone": {"r²SCAN+rVV10": [3.0, 5.9, 7.8, 9.2], "rev-vdW-DF2": [6.1, 8.4, 9.9, 11.0], "optB88-vdW": [3.1, 6.0, 7.9, 9.2], "HSE06-D3(BJ)": [2.3, 5.3, 7.4, 8.8], "ωB97M-V": [2.2, 5.2, 7.3, 8.7], "spread": [3.9, 3.2, 2.6, 2.3]}}, "structure": {"about": "The full layer as r²SCAN+rVV10 relaxed it, in Å, without the hydrogens on carbon. The vacuum lies along +z.", "cell_in_the_plane": [[11.05, 0.0], [-0.3, 10.82]], "molecules": ["O 8.70 1.54 17.00; C 8.34 2.69 17.26; C 9.10 3.60 18.10; C 8.55 4.87 18.33; C 9.26 5.81 19.05; C 10.50 5.48 19.58; C 11.04 4.20 19.38; C 10.35 3.26 18.63"], "atoms_of_the_face_that_they_are_bonded_to": "Hf 7.94 0.17 15.23"}, "notes_on_the_results": {"doubts": ["By r²SCAN+rVV10 this form wouldn't be taken up in 100 s at 100 Pa and then stay for a second, between 100 and 300 °C, so the layer may not form.", "The layer that we call full hides 32% of the face, not counting the face's own groups, and has an opening 7.8 Å wide. One more molecule can be added, and only our criterion on its energy stops the layer there."]}, "run_times": ["search for a layer's packing with the learned potential PET-MAD and D3(BJ), 7 runs (119 to 203 atoms): 573 to 1,040 s each on 32 vCPUs (AMD EPYC, Intel Xeon).", "r²SCAN+rVV10 relaxation, with the learned potential PET-MAD choosing the steps, 2 runs (105 atoms): 23 to 45 s each on 16 vCPUs (AMD EPYC).", "r²SCAN+rVV10 single point, with a search for lower electronic states, 7 runs (105 to 175 atoms): 104 to 290 s each on 16 vCPUs (AMD EPYC).", "anneals by molecular dynamics, and relaxations with a learned potential, and not DFT, 5 runs (119 to 175 atoms): 155 to 326 s each on one shared H100.", "r²SCAN+rVV10 start of a relaxation, with the learned potential PET-MAD choosing the steps, 25 runs (119 to 175 atoms): 45 to 246 s each on 16 vCPUs (AMD EPYC, Intel Xeon).", "r²SCAN+rVV10 relaxation of a molecule in the DFT code, with the learned potential PET-MAD choosing the steps (14 atoms): 75 s on 8 vCPUs (Intel Xeon).", "r²SCAN+rVV10 single point of a molecule in the DFT code, with a search for lower electronic states (14 atoms): 97 s on 8 vCPUs (AMD EPYC).", "rev-vdW-DF2 single point, with a search for lower electronic states, 4 runs (105 to 133 atoms): 49 to 62 s each on 16 vCPUs (AMD EPYC).", "optB88-vdW single point, with a search for lower electronic states, 4 runs (105 to 133 atoms): 52 to 78 s each on 16 vCPUs (AMD EPYC).", "HSE06-D3(BJ) single point, with a search for lower electronic states, 4 runs (105 to 133 atoms): 18 to 21 s each on one H200.", "ωB97M-V single point, with a search for lower electronic states, 4 runs (105 to 133 atoms): 39 to 47 s each on one H200.", "rev-vdW-DF2 single point of a molecule in the DFT code, with a search for lower electronic states (14 atoms): 40 s on 8 vCPUs (AMD EPYC).", "optB88-vdW single point of a molecule in the DFT code, with a search for lower electronic states (14 atoms): 38 s on 8 vCPUs (AMD EPYC).", "HSE06-D3(BJ) single point of a molecule in the DFT code, with a search for lower electronic states (14 atoms): 52 s on 8 vCPUs (AMD EPYC).", "ωB97M-V single point of a molecule in the DFT code, with a search for lower electronic states (14 atoms): 220 s on 8 vCPUs (AMD EPYC)."]}